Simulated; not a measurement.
{"formula": "AgZn2InTe4", "space_group": "I-42m", "property": "Raman spectrum", "method": {"name": "harmonic modes at Γ, from force constants by displacements in r²SCAN+rVV10, and Born charges and Raman tensors by perturbation theory in r²SCAN, with Placzek's formula for a powder's areas at 532 nm and 300 K, off resonance", "program": "The DFT code, with our own scripts for the modes, their symmetries and their areas", "known_error": "In our tests on 40 insulators, half of 110 measured Raman lines were met within 1.4%, and nine in ten within 7%; the line of largest area was the one that is measured strongest in 8 of 10 crystals (whose spectra we took from memory), and no efficiency was set against a measured one."}, "notes": ["Strongest means of largest area. Widths aren't calculated, and a narrow line may stand taller.", "Only a few kinds of bond are examined in naming a mode's motion, so it may also stretch others.", "The values leave out spin–orbit coupling.", "The remaining notes are on the crystal's structure and ground state.", "r²SCAN+rVV10 puts Cu's and Ag's filled d levels too high, so such a compound's gap is typically 0.6 to 1.1 eV too narrow, and can close.", "With spin–orbit coupling a gap in r²SCAN+rVV10 is usually too narrow, so it needn't be nearer the real one than the gap without."], "caution": "Some of these results are doubtful; see the notes after them.", "structure": {"cell": {"a": 6.259, "c": 12.526}, "sites": [["Ag", "2a", 0, 0, 0], ["Zn", "4d", 0, 0.5, 0.25], ["In", "2b", 0, 0, 0.5], ["Te", "8i", 0.2472, 0.2472, 0.1335]], "relaxed_in": "r²SCAN+rVV10", "starting_structure": "a calculated one from the Materials Project"}, "values": {"lines_allowed_by_symmetry": 14, "strongest_line_cm-1": 128, "strongest_line_percent_of_area": 43, "strongest_line_efficiency_1e-9_per_cm_per_sr": 3800, "total_efficiency_1e-9_per_cm_per_sr": 9000, "lines": [{"frequency_cm-1": 40, "symmetry": "E", "area_percent_of_strongest": null, "kinetic_energy_and_motion": "Te 45%, Ag 31%, Zn 21%"}, {"frequency_cm-1": 55, "symmetry": "B2", "area_percent_of_strongest": "<1", "kinetic_energy_and_motion": "Ag 41%, Te 35%, In 24%"}, {"frequency_cm-1": 60, "symmetry": "E", "area_percent_of_strongest": 33, "kinetic_energy_and_motion": "Te 45%, In 29%, Zn 16%"}, {"frequency_cm-1": 62, "symmetry": "B1", "area_percent_of_strongest": 3, "kinetic_energy_and_motion": "Zn 57%, Te 43%"}, {"frequency_cm-1": 125, "symmetry": "E", "area_percent_of_strongest": 4, "kinetic_energy_and_motion": "Ag 45%, Te 32%, Zn 21%; stretches Ag–Te"}, {"frequency_cm-1": 128, "symmetry": "A1", "area_percent_of_strongest": 100, "kinetic_energy_and_motion": "Te 100%"}, {"frequency_cm-1": 135, "symmetry": "B2", "area_percent_of_strongest": 16, "kinetic_energy_and_motion": "Ag 45%, Te 33%, In 17%; stretches Ag–Te"}, {"frequency_cm-1": 140, "symmetry": "A1", "area_percent_of_strongest": 53, "kinetic_energy_and_motion": "Te 100%"}, {"frequency_cm-1": 166, "symmetry": "E", "area_percent_of_strongest": 5, "kinetic_energy_and_motion": "Zn 50%, Te 26%, In 21%; stretches Zn–Te"}, {"frequency_cm-1": 168, "symmetry": "B1", "area_percent_of_strongest": 2, "kinetic_energy_and_motion": "Te 57%, Zn 43%; stretches Zn–Te"}, {"frequency_cm-1": 171, "symmetry": "E", "area_percent_of_strongest": 6, "kinetic_energy_and_motion": "Te 52%, In 30%, Zn 18%"}, {"frequency_cm-1": 172, "symmetry": "E", "area_percent_of_strongest": 2, "kinetic_energy_and_motion": "Zn 59%, Te 41%; stretches Zn–Te"}, {"frequency_cm-1": 172, "symmetry": "B2", "area_percent_of_strongest": 2, "kinetic_energy_and_motion": "Zn 76%, Te 23%; stretches Zn–Te"}, {"frequency_cm-1": 181, "symmetry": "B2", "area_percent_of_strongest": 8, "kinetic_energy_and_motion": "Te 50%, In 45%"}], "optical_modes_by_where_symmetry_allows_them": {"Raman": "2A1 + 2B1", "Raman and infrared": "4B2 + 6E", "neither Raman nor infrared": "A2"}, "mean_electronic_permittivity": 8.69}, "ground_state": {"method": "r²SCAN+rVV10", "program": "dft", "energy_above_hull_meV_per_atom": 10, "magnetic_order": "none"}, "notes_on_the_results": {"notes": ["Its lines under 50 cm⁻¹ aren't counted among the strongest, in the shares or in the efficiencies. They lie close to the laser's own line, and their areas go nearly as the inverse square of an unsure frequency. As calculated, and in percent of the strongest line above 50 cm⁻¹, the area is 33 at 40 cm⁻¹.", "In the vibration at 128 cm⁻¹, with the largest move of an atom taken as 0.1 Å, the first-order changes of length include +0.02 Å for Zn–Te (2.65 Å long), −0.10 Å for Ag–Te (2.75 Å long) and +0.05 Å for In–Te (2.79 Å long).", "With a least direct gap of only 1.08 eV in r²SCAN+rVV10, the Raman strengths are rough, and in our test a gap of 1.2 eV gave ZnO the wrong strongest line. They grow fast as a gap narrows, so any error in the gap shows in them, and a laser of 2.33 eV that is near the real gap, or above it, gives other strengths, by resonance.", "Polar modes are given at their transverse frequencies, with only the Raman area that is scattered within about 15 cm⁻¹ of those. Their longitudinal and oblique waves scatter at other frequencies, up to 193 cm⁻¹, and are left out of the lines, the total and the shares.", "A separate calculation of its harmonic spectrum, by frozen waves, found no imaginary mode at its own wavevectors."]}, "run_times": {"this_property": ["r²SCAN+rVV10 finite-difference Γ-point phonons with their ground state (8 atoms, 5×5×5 k-mesh): 39 s on 16 vCPUs (AMD EPYC).", "r²SCAN DFPT permittivity and Born charges with their ground state (8 atoms, 5×5×5 k-mesh, 7×7×7 k-mesh for the density and further k-points of its own for the field's response): 4.7 min on 4 vCPUs (Intel Xeon 6975P-C).", "r²SCAN DFPT Raman tensors and χ⁽²⁾ with their ground state (8 atoms, 4×4×4 k-mesh, 9×9×9 k-mesh for the density and further k-points of its own for the field's response): 10 min on 16 vCPUs (AMD EPYC).", "Together these used 3.2 vCPU-hours."]}}